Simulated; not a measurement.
{"material": "amorphous C₆₄H₃₆ at 1.997 g/cm³", "family": "covalent amorphous films", "design": {"base": "C", "second": "H", "second_percent": 36, "third": null, "third_percent": 0, "fourth": null, "fourth_percent": 0, "packing": 76}, "nominal_atomic_percent": {"C": 64.0, "H": 36.0}, "method": "One cell of this glass, which learned potentials quenched from the melt and DFT then relaxed. One cell's values scatter about the glass's. Springs hindered gas molecules from forming while it was hot, and where there is Si they also hinder any O from bonding to C or H. The density is an input. So fast a quench leaves far more dangling bonds than a real film has, and the composition may really crystallise or unmix. VASP then calculated the cells in r²SCAN+rVV10 at one k-point, without spin. A cell counts as relaxed if no force is over 0.15 eV/Å. A learned potential proposes how the ions follow a strain or a field, and directions in which it slides are pinned. That can leave one cell's modulus a fifth too high. The moduli are Voigt's averages, an upper bound. Neighbours are counted within 0.4 Å of the sum of their covalent radii but not across four-membered rings, and their means are over the atoms other than hydrogen. The mean bond length averages each kind of bond's median, and leaves out bonds to hydrogen. The formation energy is from the elements' crystals and molecules, whose runs had their own cutoff and k-meshes, with no correction. The electrons' responses are plain r²SCAN's. The spectrum is of independent electrons on a finer mesh, with the empty bands raised by HSE06's shift. The index is at 633 nm, from ε∞ in a finite field, with that spectrum's dispersion. A defect's absorption can pull a cell's index below √ε∞.", "check_against_measurements": {"summary": "Against measurements on deposited films, at their measured densities, this method's mean error, and its root-mean-square error in a change, were: Young's modulus 15% high and 31% (9 cases, and 4 with no value); index 31% high and 76% (10 cases, and 7 with no value); dielectric constant κ 4% low and 23% (13 cases, and 1 with no value). Over amorphous materials of all sorts, they were 1% high and 2% for 50 bond lengths, and 1% high and 13% for 53 coordination numbers. The index did no better than predicting no change. No formation energy or thermal conductivity was compared.", "properties": {"Young's modulus": {"bar": "missed, with an error in a change of 31%, against a bar of 22% and 143% for predicting no change", "least_change_taken_as_resolved": "37%"}, "dielectric constant κ": {"bar": "missed, with an error in a change of 23%, against a bar of 15% and 40% for predicting no change", "least_change_taken_as_resolved": "27%"}, "mean bond length": {"bar": "missed, with an error in a change of 2.7% among films, against a bar of 2% and 22% for predicting no change", "least_change_taken_as_resolved": "4%"}, "mean coordination number": {"bar": "missed, with an error in a change of 13% (15% among films), against a bar of 10% and 69% for predicting no change", "least_change_taken_as_resolved": "17%"}}, "failed": {"refractive index": "an error in a change of 76%, against a bar of 3.5% and 18% for predicting no change"}}, "atoms_in_the_cell": {"C": 85, "H": 48}, "density_g_per_cm3": 1.997, "youngs_modulus_gpa": 171.639, "mean_coordination": 3.294, "mean_bond_length_angstrom": 1.429, "formation_energy_ev_per_atom": 0.198, "pressure_gpa": 10.415, "bulk_modulus_gpa": 144.616, "shear_modulus_gpa": 65.904, "hse06_gap_between_levels_at_gamma_ev": 0.427, "failures": ["It gave no response to a field. Its gap in r²SCAN is under 0.25 eV, which is too narrow for a finite field."], "structure_from_the_learned_potential": {"cubic_cell_side_angstrom": 9.616, "positions_angstrom": {"C": [[0.206, 6.013, 6.786], [4.279, 8.773, 9.193], [3.362, 8.579, 1.875], [8.937, 4.432, 0.372], [8.734, 1.188, 2.331], [5.521, 4.241, 2.36], [7.001, 4.823, 8.239], [6.82, 1.255, 6.431], [7.88, 1.517, 7.321], [4.857, 7.99, 8.194], [1.397, 0.072, 2.764], [8.953, 3.997, 3.628], [2.827, 5.496, 9.125], [5.188, 5.462, 6.613], [7.164, 6.937, 2.783], [3.838, 0.22, 7.144], [0.469, 1.215, 2.55], [4.654, 3.126, 1.819], [3.857, 0.472, 8.64], [4.817, 4.12, 6.58], [2.783, 8.303, 4.2], [0.135, 3.428, 5.916], [5.638, 3.14, 7.203], [1.235, 2.507, 2.491], [0.795, 5.037, 7.607], [4.743, 7.868, 5.808], [2.574, 4.722, 2.329], [9.392, 5.694, 5.478], [6.291, 5.925, 7.504], [7.682, 2.461, 8.479], [7.781, 9.482, 4.367], [5.559, 8.162, 4.676], [7.034, 8.221, 4.854], [1.111, 4.878, 1.891], [7.846, 5.174, 9.33], [1.415, 8.214, 8.98], [9.408, 7.285, 7.28], [9.413, 4.395, 5.003], [1.324, 9.035, 0.457], [4.727, 1.948, 2.747], [2.243, 2.58, 1.398], [7.556, 6.931, 4.221], [4.592, 8.575, 6.96], [5.45, 7.505, 1.144], [8.891, 3.424, 1.295], [3.77, 3.685, 5.722], [3.713, 8.211, 3.163], [2.068, 9.113, 1.632], [0.263, 3.701, 2.388], [1.369, 5.263, 8.959], [0.672, 4.963, 0.447], [6.165, 6.869, 0.14], [3.413, 6.0, 5.088], [3.201, 4.628, 4.834], [8.021, 6.696, 1.677], [6.978, 0.358, 0.107], [3.357, 2.349, 5.677], [5.917, 7.398, 2.455], [9.032, 6.757, 4.518], [4.327, 8.313, 0.866], [5.058, 7.884, 3.453], [7.383, 6.21, 0.472], [3.225, 3.674, 1.375], [2.375, 7.017, 4.805], [6.739, 3.517, 7.994], [1.502, 0.728, 5.04], [0.211, 8.086, 8.277], [5.724, 6.923, 8.46], [7.046, 1.027, 4.97], [0.677, 1.357, 7.824], [7.87, 0.076, 2.846], [8.217, 2.17, 1.308], [1.157, 2.608, 7.939], [2.567, 4.105, 3.699], [9.102, 0.94, 7.175], [7.551, 1.718, 0.188], [4.302, 1.294, 6.165], [3.6, 4.28, 9.606], [1.837, 9.357, 4.01], [2.306, 1.981, 4.839], [9.259, 7.193, 1.576], [2.049, 2.825, 3.751], [5.58, 1.85, 6.681], [4.463, 6.405, 5.872], [0.68, 3.714, 7.164]], "H": [[3.273, 5.828, 8.189], [4.622, 1.208, 8.915], [7.681, 9.204, 0.433], [8.256, 4.741, 3.254], [3.102, 5.674, 2.323], [7.002, 6.105, 4.69], [7.2, 8.21, 5.929], [5.465, 5.131, 1.749], [0.379, 9.561, 0.539], [2.002, 2.786, 8.578], [2.291, 7.662, 8.71], [5.238, 4.512, 3.378], [0.763, 5.784, 2.372], [1.644, 6.575, 4.138], [7.516, 1.958, 4.641], [0.468, 1.02, 4.887], [6.558, 3.915, 2.373], [6.078, 1.022, 4.491], [0.168, 7.056, 0.662], [6.671, 0.12, 8.714], [0.014, 2.407, 5.634], [1.303, 0.571, 8.192], [8.481, 7.624, 6.846], [1.588, 0.346, 6.038], [9.465, 7.707, 4.819], [3.001, 6.285, 0.244], [5.721, 1.528, 2.629], [8.794, 9.409, 4.746], [9.077, 8.8, 8.585], [4.62, 2.259, 3.778], [9.164, 0.066, 6.552], [4.006, 1.164, 2.537], [8.635, 2.981, 8.581], [4.64, 4.597, 0.035], [8.361, 3.092, 3.746], [0.145, 7.746, 2.349], [7.057, 6.4, 6.874], [1.84, 7.194, 5.742], [2.823, 9.544, 6.882], [9.524, 6.48, 3.603], [3.594, 3.485, 8.864], [6.11, 0.251, 0.751], [5.104, 2.794, 0.877], [8.224, 8.787, 2.389], [2.918, 0.846, 9.013], [6.857, 0.199, 2.487], [2.407, 1.686, 0.825], [4.5, 0.694, 5.267]]}}, "structure_relaxed_by_dft": {"cubic_cell_side_angstrom": 9.616, "positions_angstrom": {"C": [[0.156, 6.016, 6.804], [4.253, 8.76, 9.19], [3.324, 8.592, 1.861], [8.928, 4.448, 0.382], [8.734, 1.203, 2.331], [5.545, 4.192, 2.351], [7.001, 4.811, 8.253], [6.851, 1.215, 6.467], [7.897, 1.497, 7.346], [4.819, 7.946, 8.214], [1.389, 0.096, 2.733], [8.949, 4.019, 3.623], [2.829, 5.504, 9.101], [5.199, 5.413, 6.62], [7.118, 6.957, 2.793], [3.863, 0.21, 7.135], [0.464, 1.24, 2.547], [4.657, 3.105, 1.78], [3.868, 0.471, 8.632], [4.803, 4.09, 6.594], [2.669, 8.243, 4.141], [0.153, 3.436, 5.919], [5.647, 3.108, 7.211], [1.23, 2.525, 2.477], [0.761, 5.047, 7.626], [4.812, 7.83, 5.842], [2.593, 4.724, 2.315], [9.363, 5.698, 5.49], [6.275, 5.902, 7.525], [7.69, 2.449, 8.497], [7.783, 9.504, 4.36], [5.513, 8.219, 4.665], [7.018, 8.265, 4.846], [1.118, 4.902, 1.898], [7.84, 5.184, 9.342], [1.355, 8.222, 8.974], [9.344, 7.295, 7.282], [9.404, 4.397, 5.011], [1.294, 9.068, 0.422], [4.702, 1.897, 2.678], [2.221, 2.608, 1.332], [7.523, 6.971, 4.251], [4.602, 8.535, 6.968], [5.414, 7.498, 1.143], [8.881, 3.438, 1.3], [3.774, 3.663, 5.71], [3.633, 8.162, 3.145], [2.055, 9.154, 1.604], [0.263, 3.715, 2.39], [1.357, 5.281, 8.966], [0.662, 5.0, 0.461], [6.154, 6.874, 0.15], [3.437, 6.004, 5.103], [3.211, 4.621, 4.831], [8.001, 6.708, 1.696], [7.005, 0.334, 0.119], [3.377, 2.313, 5.65], [5.872, 7.398, 2.467], [9.003, 6.772, 4.534], [4.29, 8.297, 0.865], [4.998, 7.875, 3.463], [7.383, 6.231, 0.476], [3.239, 3.683, 1.356], [2.373, 7.034, 4.92], [6.755, 3.505, 7.995], [1.488, 0.703, 5.037], [0.146, 8.114, 8.262], [5.694, 6.894, 8.48], [7.116, 1.086, 4.983], [0.73, 1.356, 7.814], [7.876, 0.078, 2.84], [8.205, 2.189, 1.323], [1.215, 2.612, 7.93], [2.59, 4.099, 3.687], [9.143, 0.948, 7.191], [7.555, 1.713, 0.198], [4.335, 1.268, 6.147], [3.613, 4.303, 9.593], [1.789, 9.334, 3.985], [2.309, 1.958, 4.826], [9.25, 7.186, 1.608], [2.055, 2.817, 3.738], [5.593, 1.828, 6.696], [4.507, 6.371, 5.874], [0.693, 3.725, 7.172]], "H": [[3.249, 5.816, 8.142], [4.647, 1.19, 8.922], [7.69, 9.182, 0.486], [8.279, 4.795, 3.252], [3.128, 5.678, 2.317], [6.964, 6.135, 4.707], [7.171, 8.275, 5.927], [5.502, 5.096, 1.755], [0.362, 0.01, 0.492], [2.132, 2.758, 8.476], [2.221, 7.642, 8.703], [5.261, 4.448, 3.376], [0.794, 5.8, 2.414], [1.577, 6.542, 4.356], [7.703, 1.98, 4.749], [0.452, 1.005, 4.92], [6.582, 3.851, 2.36], [6.176, 1.218, 4.457], [0.146, 7.07, 0.681], [6.735, 0.074, 8.714], [0.062, 2.41, 5.635], [1.384, 0.567, 8.129], [8.411, 7.621, 6.841], [1.596, 0.312, 6.034], [9.467, 7.713, 4.827], [3.018, 6.312, 0.198], [5.687, 1.448, 2.558], [8.798, 9.392, 4.739], [9.025, 8.853, 8.558], [4.596, 2.184, 3.72], [9.201, 0.076, 6.56], [3.949, 1.145, 2.444], [8.64, 2.983, 8.626], [4.648, 4.642, 0.048], [8.315, 3.139, 3.728], [0.152, 7.711, 2.392], [7.023, 6.42, 6.9], [1.929, 7.263, 5.9], [2.841, 9.535, 6.886], [9.481, 6.482, 3.613], [3.641, 3.502, 8.852], [6.105, 0.252, 0.725], [5.096, 2.787, 0.822], [8.265, 8.787, 2.406], [2.926, 0.868, 8.984], [6.864, 0.177, 2.471], [2.396, 1.703, 0.773], [4.581, 0.662, 5.255]]}}, "run_times": ["melt and quenches on learned NEPs in LAMMPS, and an anneal on PET-MAD-S 1.6, 6 runs (133 to 134 atoms): 9,859 to 14,069 s each on 4 vCPUs (AMD EPYC).", "r²SCAN+rVV10 relaxation in VASP, 5 runs (133 to 134 atoms): 375 to 841 s each on 16 vCPUs (AMD EPYC, Intel Xeon).", "r²SCAN response to a field in VASP, with no result, 2 runs: 50 to 346 s each on 16 vCPUs (AMD EPYC, Intel Xeon).", "r²SCAN+rVV10 elastic constants in VASP, 5 runs (133 to 134 atoms): 751 to 1,592 s each on 16 vCPUs (AMD EPYC, Intel Xeon).", "HSE06 levels in VASP, 3 runs (133 to 134 atoms): 65 to 921 s each on 16 vCPUs (AMD EPYC, Intel Xeon).", "r²SCAN optical spectrum in VASP, 3 runs (133 to 134 atoms): 309 to 435 s each on 16 vCPUs (AMD EPYC).", "r²SCAN response to a field in VASP (134 atoms): 2,471 s on 16 vCPUs (AMD EPYC).", "a step, with no result: 3,736 s on 16 vCPUs (Intel Xeon)."]}